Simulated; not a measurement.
{"material": "TaC on AlGaN₂(0001)", "family": "contacts to nitride semiconductors", "design": {"semiconductor": "AlGaN2", "face": "(0001)", "contact": "TaC"}, "name": "TaC on AlGaN₂(0001)", "semiconductor": "AlGaN2", "semiconductor_face": "(0001)", "contact": "TaC", "contact_structure": "rock salt", "contact_space_group": "Fm-3m", "spin": "none, so any magnetic order is left out", "terminating_element": null, "segregated_element": null, "method": "Periodic cells of alternating semiconductor and contact, each with two interfaces and its own orientation of the contact, which takes the strain. The learned potential PET-MAD chose each cell's endings and arrangement. Our DFT code then relaxed all but the semiconductor's middle in r²SCAN (PAW, 480 eV). A barrier joins r²SCAN's Fermi level to the bulk's HSE06 band edges through the electrostatic potential in that middle, with spin–orbit coupling in the valence edge. It is the named face's, and the interface energy is the mean of that face's and the opposite one's. The interface energy is against the bulk semiconductor and the strained contact, whose strain energy is the learned potential's, at the chemical potentials given, which are in the middle of any range that is left free, and against the pure element for any added atoms. That with no reservoir has each cell at the potentials that favour it least, of those that the two crystals allow with the difference between the two mixed elements held as given. A relaxation has settled once its forces are under 0.12 eV/Å and the next step promises under 0.03 eV, or once they are under 0.35 eV/Å and two steps have gained under 0.03 eV.", "check_against_measurements": {"summary": "This method failed its comparison with measurements on such contacts. Against published electron barriers of 13 contacts on GaN and AlN, it was 1.16 eV off (root mean square), though studies of n-type and p-type layers differ by more than that among themselves. Within one study, the difference between two contacts was 1.00 eV off, which is worse than the 0.42 eV of predicting none. AlGaN₂, BN, most compounds and interface energies are unchecked. That comparison came before the search was made to favour stoichiometric faces, and a rerun of most of its cases was still worse than predicting none. The calculated gaps of GaN and AlN are 3.15 and 5.61 eV, against a measured 3.43 (Liu et al., MRS Proceedings) and 6.02 (Physical Review B 82, 075208, 2010). So these values are this method's, and aren't known to be a real contact's.", "properties": {}}, "notes": ["across this face the ordered alloy is a stack of pure planes, and each face is tried with only three of its four endings, so which parent compound's layer the contact meets, and a surplus of up to a plane, needn't be a preference", "on this polar face the barrier is rough, as the potential's slope in the semiconductor's middle is followed in a straight line to the face", "every interface is clean and at 0 K; the search lets the outer 3 to 4 Å of each crystal mix, which for a reactive metal can take up most or all of the contact, as that may be only 11 Å thick", "the search is short and can miss the lowest arrangement, and the barriers have no image lowering or band bending", "the k-mesh is shifted to leave out the zone's centre, so states at a band's very edge aren't sampled; a negative barrier means that the Fermi level lies in the band, and its size is rough", "VASP supplied the band edges' small steps from the k-mesh to the true extrema, and the spin–orbit shift", "the two mixed elements' chemical potentials differ as the energies of formation of AlN and GaN do, or as nearly as the contact allows", "in choosing the cells, any more or less N than a stoichiometric face has was priced at whichever end of the semiconductor's range of chemical potentials favours it least", "AlGaN₂ is an ordered crystal, which stands for the alloy with equal parts", "the search could add or remove outer atoms, so the element that meets the contact needn't be the one that usually ends this face"], "caution": "Some of these results are doubtful; see the notes after them.", "electron_barrier_eV": 2.04, "hole_barrier_eV": 2.14, "hse06_band_gap_eV": 4.18, "interface_energy_J_per_m2": -0.28, "interface_energy_with_no_reservoir_J_per_m2": 1.02, "values_are": "means over the cells", "cells_without_a_result": 0, "barrier_standard_error_eV": 0.19, "barrier_standard_error_is": "from the 0.27 eV by which such a contact's cells usually scatter", "chemical_potentials_against_the_elements_eV": {"Al": -2.6, "Ga": -0.65, "N": -0.65, "Ta": -0.74, "C": -0.74}, "cells": [{"contact_face": "(111)", "contact_strains_percent": [-0.3, -0.3], "area_angstrom2": 25.7, "formula": "C15Al12Ga12N27Ta18", "electron_barrier_eV": 1.93, "hole_barrier_eV": 2.25, "interface_energy_J_per_m2": -0.27, "rough_electron_barrier_at_the_opposite_face_eV": 1.52, "k_mesh": [6, 6, 1], "largest_force_eV_per_angstrom": 0.022, "relaxation_settled": true, "thickest_mixed_layer_angstrom": 0.0, "contact_atoms": 33, "contact_atoms_over_3.6_angstrom_from_the_semiconductors": 24, "structure_from_the_learned_potential": {"lattice_angstrom": [[0.0, 5.448, 0.0], [-4.718, -2.724, 0.0], [-1.581, 0.908, 36.371]], "species": ["Ta", "Ta", "Ta", "C", "C", "C", "Ta", "Ta", "Ta", "N", "N", "N", "Ga", "Ga", "Ga", "N", "N", "N", "Al", "Al", "Al", "N", "N", "N", "Ga", "Ga", "Ga", "N", "N", "N", "Al", "Al", "Al", "N", "N", "N", "Ga", "Ga", "Ga", "N", "N", "N", "Al", "Al", "Al", "N", "N", "N", "Ga", "Ga", "Ga", "N", "N", "N", "Al", "Al", "Al", "N", "N", "N", "Ta", "Ta", "Ta", "C", "C", "C", "Ta", "Ta", "Ta", "C", "C", "C", "Ta", "Ta", "Ta", "C", "C", "C", "Ta", "Ta", "Ta", "C", "C", "C"], "cartesian_positions_angstrom": [[0.008, 1.812, -15.064], [-3.137, 1.812, -15.064], [-1.564, -0.912, -15.064], [-3.139, -1.82, -13.759], [0.006, 3.628, -13.759], [-1.566, 0.904, -13.759], [-1.566, 2.719, -12.616], [-3.139, -0.005, -12.615], [0.006, -0.004, -12.615], [-3.144, -0.002, -10.529], [-1.572, 2.722, -10.529], [0.001, 5.446, -10.529], [-3.145, 1.814, -9.848], [0.001, 1.814, -9.848], [-1.572, -0.91, -9.848], [-3.145, 1.815, -7.908], [0.0, 1.815, -7.908], [-1.573, 4.539, -7.908], [-3.146, -0.001, -7.31], [-1.572, 2.723, -7.31], [-0.0, -0.001, -7.31], [-3.146, 0.0, -5.434], [-0.001, 0.001, -5.434], [-1.574, 2.724, -5.434], [-4.719, -0.907, -4.75], [-1.573, 4.541, -4.75], [-3.146, 1.817, -4.749], [-4.718, -0.908, -2.798], [-1.573, 4.54, -2.798], [-3.145, 1.816, -2.798], [-3.145, 0.0, -2.226], [0.0, 0.0, -2.226], [-1.573, 2.724, -2.226], [-3.145, 0.0, -0.334], [0.0, 0.0, -0.334], [-1.573, 2.724, -0.334], [-4.718, -0.908, 0.334], [-1.573, 4.54, 0.334], [-3.145, 1.816, 0.334], [-4.718, -0.908, 2.3], [-1.573, 4.54, 2.3], [-3.145, 1.816, 2.3], [-3.145, 0.0, 2.872], [0.0, 0.0, 2.872], [-1.573, 2.724, 2.872], [-3.146, 0.001, 4.772], [-0.001, 0.001, 4.772], [-1.574, 2.725, 4.772], [-4.719, -0.907, 5.425], [-1.573, 4.541, 5.425], [-3.146, 1.817, 5.425], [-1.573, -0.908, 7.396], [-3.146, 1.816, 7.396], [-0.0, 1.816, 7.396], [-3.146, 0.0, 7.953], [-1.573, 2.724, 7.953], [-0.0, 0.0, 7.953], [-1.574, 2.722, 9.843], [-3.147, -0.001, 9.843], [-0.001, -0.001, 9.843], [-4.72, -0.903, 10.964], [-3.147, 1.82, 10.964], [-1.574, -0.904, 10.966], [-0.001, 3.63, 12.229], [-1.574, 0.906, 12.229], [-3.147, -1.818, 12.229], [-0.002, 5.441, 13.498], [-1.574, 2.717, 13.498], [-3.148, -0.006, 13.498], [-0.002, 1.812, 14.826], [-1.575, -0.911, 14.825], [-3.147, 1.813, 14.826], [-3.146, -1.819, 16.111], [-0.001, 3.629, 16.111], [-1.574, 0.905, 16.111], [-1.575, 2.72, 17.403], [-3.148, -0.004, 17.403], [-0.002, -0.004, 17.403], [-0.002, 1.81, 18.674], [-1.575, -0.913, 18.674], [-3.148, 1.811, 18.674], [-3.147, -1.82, 19.985], [-0.002, 3.628, 19.985], [-1.574, 0.904, 19.985]]}, "structure_relaxed_in_r2scan": {"lattice_angstrom": [[0.0, 5.448, 0.0], [-4.718, -2.724, 0.0], [-1.559, 0.899, 36.402]], "species": ["Ta", "Ta", "Ta", "C", "C", "C", "Ta", "Ta", "Ta", "N", "N", "N", "Ga", "Ga", "Ga", "N", "N", "N", "Al", "Al", "Al", "N", "N", "N", "Ga", "Ga", "Ga", "N", "N", "N", "Al", "Al", "Al", "N", "N", "N", "Ga", "Ga", "Ga", "N", "N", "N", "Al", "Al", "Al", "N", "N", "N", "Ga", "Ga", "Ga", "N", "N", "N", "Al", "Al", "Al", "N", "N", "N", "Ta", "Ta", "Ta", "C", "C", "C", "Ta", "Ta", "Ta", "C", "C", "C", "Ta", "Ta", "Ta", "C", "C", "C", "Ta", "Ta", "Ta", "C", "C", "C"], "cartesian_positions_angstrom": [[0.005, 1.813, -15.101], [-3.14, 1.813, -15.101], [-1.567, -0.911, -15.101], [-3.14, -1.819, -13.799], [0.006, 3.629, -13.799], [-1.567, 0.905, -13.799], [-1.568, 2.721, -12.616], [-3.14, -0.003, -12.616], [0.005, -0.003, -12.616], [-3.148, 0.002, -10.504], [-1.575, 2.726, -10.504], [-0.002, 5.449, -10.504], [-3.148, 1.817, -9.859], [-0.002, 1.817, -9.859], [-1.575, -0.907, -9.859], [-3.145, 1.815, -7.891], [-0.0, 1.816, -7.891], [-1.572, 4.54, -7.891], [-3.145, -0.001, -7.315], [-1.573, 2.724, -7.315], [0.001, 0.0, -7.315], [-3.145, -0.0, -5.423], [0.0, -0.0, -5.423], [-1.572, 2.724, -5.423], [-4.718, -0.908, -4.758], [-1.572, 4.54, -4.758], [-3.145, 1.816, -4.758], [-4.718, -0.908, -2.798], [-1.573, 4.54, -2.798], [-3.145, 1.816, -2.798], [-3.145, 0.0, -2.226], [0.0, 0.0, -2.226], [-1.573, 2.724, -2.226], [-3.145, 0.0, -0.334], [0.0, 0.0, -0.334], [-1.573, 2.724, -0.334], [-4.718, -0.908, 0.334], [-1.573, 4.54, 0.334], [-3.145, 1.816, 0.334], [-4.718, -0.908, 2.3], [-1.573, 4.54, 2.3], [-3.145, 1.816, 2.3], [-3.145, 0.0, 2.872], [0.0, 0.0, 2.872], [-1.573, 2.724, 2.872], [-3.147, 0.0, 4.764], [-0.001, 0.0, 4.764], [-1.574, 2.724, 4.764], [-4.72, -0.908, 5.429], [-1.574, 4.54, 5.429], [-3.147, 1.816, 5.429], [-1.575, -0.907, 7.388], [-3.148, 1.817, 7.388], [-0.002, 1.817, 7.388], [-3.148, 0.001, 7.965], [-1.575, 2.725, 7.965], [-0.002, 0.001, 7.965], [-1.573, 2.723, 9.848], [-3.145, -0.001, 9.848], [0.0, -0.001, 9.848], [-4.712, -0.911, 10.97], [-3.139, 1.812, 10.97], [-1.566, -0.912, 10.971], [0.004, 3.629, 12.229], [-1.569, 0.905, 12.229], [-3.142, -1.819, 12.229], [0.0, 5.446, 13.501], [-1.572, 2.722, 13.501], [-3.145, -0.002, 13.501], [0.006, 1.811, 14.822], [-1.566, -0.913, 14.822], [-3.139, 1.811, 14.822], [-3.138, -1.821, 16.122], [0.008, 3.627, 16.122], [-1.565, 0.903, 16.122], [-1.563, 2.717, 17.405], [-3.136, -0.007, 17.405], [0.01, -0.007, 17.405], [0.01, 1.808, 18.675], [-1.562, -0.916, 18.676], [-3.135, 1.808, 18.676], [-3.13, -1.826, 19.982], [0.016, 3.622, 19.982], [-1.557, 0.898, 19.982]]}}, {"contact_face": "(111)", "contact_strains_percent": [-0.3, -0.3], "area_angstrom2": 25.7, "formula": "C15Al12Ga12N27Ta18", "electron_barrier_eV": 2.15, "hole_barrier_eV": 2.03, "interface_energy_J_per_m2": -0.29, "rough_electron_barrier_at_the_opposite_face_eV": 1.49, "k_mesh": [6, 6, 1], "largest_force_eV_per_angstrom": 0.101, "relaxation_settled": true, "thickest_mixed_layer_angstrom": 0.0, "contact_atoms": 33, "contact_atoms_over_3.6_angstrom_from_the_semiconductors": 24, "structure_from_the_learned_potential": {"lattice_angstrom": [[0.0, 5.448, 0.0], [-4.718, -2.724, 0.0], [1.565, -0.896, 36.384]], "species": ["Ta", "Ta", "Ta", "C", "C", "C", "Ta", "Ta", "Ta", "N", "N", "N", "Ga", "Ga", "Ga", "N", "N", "N", "Al", "Al", "Al", "N", "N", "N", "Ga", "Ga", "Ga", "N", "N", "N", "Al", "Al", "Al", "N", "N", "N", "Ga", "Ga", "Ga", "N", "N", "N", "Al", "Al", "Al", "N", "N", "N", "Ga", "Ga", "Ga", "N", "N", "N", "Al", "Al", "Al", "N", "N", "N", "Ta", "Ta", "Ta", "C", "C", "C", "Ta", "Ta", "Ta", "C", "C", "C", "Ta", "Ta", "Ta", "C", "C", "C", "Ta", "Ta", "Ta", "C", "C", "C"], "cartesian_positions_angstrom": [[0.007, 3.622, -15.072], [-3.138, 3.623, -15.072], [-1.565, 0.899, -15.072], [-3.14, 1.806, -13.77], [-1.567, 4.53, -13.77], [0.006, 1.806, -13.77], [0.004, 5.439, -12.621], [-1.568, 2.715, -12.621], [-3.141, -0.009, -12.621], [0.0, -0.002, -10.53], [-1.572, 2.722, -10.53], [-3.145, -0.002, -10.53], [-0.0, 1.814, -9.847], [-1.573, 4.538, -9.847], [-3.145, 1.814, -9.847], [0.0, 1.815, -7.908], [-1.573, -0.909, -7.908], [-3.146, 1.815, -7.908], [-0.0, -0.001, -7.31], [-1.573, 2.723, -7.31], [-3.146, -0.001, -7.31], [-3.147, 0.0, -5.434], [-0.001, 0.0, -5.434], [-1.574, 2.725, -5.434], [-4.719, -0.907, -4.749], [-1.574, 4.541, -4.749], [-3.146, 1.817, -4.749], [-4.718, -0.908, -2.798], [-1.573, 4.54, -2.798], [-3.145, 1.816, -2.798], [-3.145, 0.0, -2.226], [0.0, 0.0, -2.226], [-1.573, 2.724, -2.226], [-3.145, 0.0, -0.334], [0.0, 0.0, -0.334], [-1.573, 2.724, -0.334], [-4.718, -0.908, 0.334], [-1.573, 4.54, 0.334], [-3.145, 1.816, 0.334], [-4.718, -0.908, 2.3], [-1.573, 4.54, 2.3], [-3.145, 1.816, 2.3], [-3.145, 0.0, 2.872], [0.0, 0.0, 2.872], [-1.573, 2.724, 2.872], [-3.146, 0.001, 4.77], [-0.001, 0.001, 4.77], [-1.574, 2.725, 4.77], [-4.719, -0.907, 5.426], [-1.573, 4.541, 5.426], [-3.146, 1.817, 5.426], [-1.573, -0.908, 7.395], [-3.146, 1.816, 7.395], [-0.0, 1.817, 7.395], [-1.573, 2.725, 7.953], [-3.146, 0.001, 7.953], [-0.0, 0.001, 7.953], [-1.573, 2.722, 9.843], [-3.146, -0.002, 9.843], [-4.718, -2.726, 9.843], [-3.145, -1.813, 10.966], [-1.572, 0.911, 10.966], [-4.718, 0.911, 10.968], [-4.717, -0.91, 12.233], [-3.144, 1.814, 12.233], [-1.572, 4.538, 12.233], [-3.144, -0.005, 13.5], [-4.717, 2.72, 13.501], [-1.572, 2.72, 13.501], [-0.001, 3.63, 14.828], [-3.146, -1.818, 14.828], [-1.573, 0.906, 14.828], [-3.145, 1.816, 16.113], [-1.573, -0.908, 16.113], [-4.718, -0.908, 16.113], [-1.574, 2.723, 17.405], [-0.001, -0.001, 17.405], [-3.147, -0.001, 17.405], [-4.718, 0.907, 18.675], [-3.146, -1.817, 18.675], [-1.573, 0.907, 18.675], [-3.147, 1.816, 19.986], [-1.574, -0.908, 19.986], [-0.002, 1.816, 19.986]]}, "structure_relaxed_in_r2scan": {"lattice_angstrom": [[0.0, 5.448, 0.0], [-4.718, -2.724, 0.0], [1.561, -0.901, 36.405]], "species": ["Ta", "Ta", "Ta", "C", "C", "C", "Ta", "Ta", "Ta", "N", "N", "N", "Ga", "Ga", "Ga", "N", "N", "N", "Al", "Al", "Al", "N", "N", "N", "Ga", "Ga", "Ga", "N", "N", "N", "Al", "Al", "Al", "N", "N", "N", "Ga", "Ga", "Ga", "N", "N", "N", "Al", "Al", "Al", "N", "N", "N", "Ga", "Ga", "Ga", "N", "N", "N", "Al", "Al", "Al", "N", "N", "N", "Ta", "Ta", "Ta", "C", "C", "C", "Ta", "Ta", "Ta", "C", "C", "C", "Ta", "Ta", "Ta", "C", "C", "C", "Ta", "Ta", "Ta", "C", "C", "C"], "cartesian_positions_angstrom": [[-0.005, 3.635, -15.113], [-3.151, 3.634, -15.113], [-1.579, 0.91, -15.113], [-3.151, 1.819, -13.807], [-1.579, 4.543, -13.807], [-0.006, 1.819, -13.807], [-0.006, 5.451, -12.625], [-1.578, 2.727, -12.625], [-3.151, 0.003, -12.625], [-0.003, 0.001, -10.506], [-1.575, 2.725, -10.506], [-3.148, 0.001, -10.506], [-0.003, 1.817, -9.858], [-1.576, 4.542, -9.858], [-3.148, 1.817, -9.858], [0.0, 1.816, -7.889], [-1.572, -0.908, -7.889], [-3.146, 1.816, -7.889], [-0.0, 0.0, -7.316], [-1.573, 2.724, -7.316], [-3.145, -0.0, -7.316], [-3.145, -0.0, -5.423], [0.0, -0.0, -5.423], [-1.573, 2.724, -5.423], [-4.718, -0.908, -4.759], [-1.573, 4.54, -4.759], [-3.145, 1.816, -4.759], [-4.718, -0.908, -2.798], [-1.573, 4.54, -2.798], [-3.145, 1.816, -2.798], [-3.145, 0.0, -2.226], [0.0, 0.0, -2.226], [-1.573, 2.724, -2.226], [-3.145, 0.0, -0.334], [0.0, 0.0, -0.334], [-1.573, 2.724, -0.334], [-4.718, -0.908, 0.334], [-1.573, 4.54, 0.334], [-3.145, 1.816, 0.334], [-4.718, -0.908, 2.3], [-1.573, 4.54, 2.3], [-3.145, 1.816, 2.3], [-3.145, 0.0, 2.872], [0.0, 0.0, 2.872], [-1.573, 2.724, 2.872], [-3.144, -0.001, 4.761], [0.001, -0.0, 4.761], [-1.572, 2.723, 4.761], [-4.717, -0.909, 5.431], [-1.571, 4.539, 5.431], [-3.144, 1.815, 5.431], [-1.571, -0.909, 7.387], [-3.143, 1.815, 7.387], [0.003, 1.814, 7.387], [-1.57, 2.722, 7.964], [-3.143, -0.001, 7.964], [0.002, -0.002, 7.964], [-1.571, 2.723, 9.842], [-3.144, -0.001, 9.842], [-4.716, -2.725, 9.842], [-3.149, -1.814, 10.969], [-1.577, 0.91, 10.969], [-4.722, 0.91, 10.969], [-4.721, -0.906, 12.227], [-3.148, 1.818, 12.227], [-1.575, 4.542, 12.227], [-3.145, -0.0, 13.494], [-4.718, 2.724, 13.494], [-1.572, 2.723, 13.494], [-0.006, 3.635, 14.818], [-3.151, -1.813, 14.818], [-1.578, 0.911, 14.818], [-3.152, 1.82, 16.119], [-1.58, -0.904, 16.119], [-4.724, -0.904, 16.119], [-1.581, 2.729, 17.402], [-0.009, 0.005, 17.402], [-3.154, 0.006, 17.402], [-4.728, 0.913, 18.674], [-3.155, -1.811, 18.673], [-1.582, 0.913, 18.674], [-3.16, 1.825, 19.976], [-1.588, -0.9, 19.977], [-0.014, 1.824, 19.977]]}}], "notes_on_the_results": {"notes": ["in cells 1 and 2 the two interfaces together hold much more N than the semiconductor's formula gives, as the search could add and remove atoms; a real contact with less N to draw on could have another barrier", "a negative interface energy may mean that the two crystals gain by reacting, or may come from where a free chemical potential was put in its range. The barrier is that of the arrangements found, and another search could give a different one", "the search could add or remove atoms at the chemical potentials given, as if from a reservoir, and the interface energy includes what that gained; had the two crystals been their only source, with pure elements left over or the alloy's proportions shifted, the same cells would give 1.02 J/m², or less if those elements reacted in turn"]}, "run_times": ["structure search with the learned potential PET-MAD, 3 runs (84 to 209 atoms): 286 to 564 s each on 16 vCPUs (AMD EPYC, Intel Xeon).", "r²SCAN relaxation in our DFT code, 2 runs (84 atoms): 124 to 131 s each on 16 vCPUs (AMD EPYC).", "r²SCAN single point in our DFT code (84 atoms): 197 s on 16 vCPUs (AMD EPYC).", "r²SCAN single point in our DFT code (84 atoms): 99 s on 16 vCPUs (Intel Xeon)."]}